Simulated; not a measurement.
{"formula": "LaMg2Ni9", "space_group": "R-3m", "property": "electron–phonon coupling and superconductivity", "method": {"name": "An attempt at harmonic phonons and their coupling to the electrons by linear response in r²SCAN, without spin–orbit coupling, and then at the isotropic Eliashberg equations, with an assumed μ* of 0.13, the conventional value (arXiv:cond-mat/9604124), which we take at the phonons' root mean square energy", "program": "dft", "known_error": "In our tests on 39 superconductors it gave 0.3 to 5.5 times the measured transition temperature, and typically 1.3 times, on 20 its λ was typically 1.5 times the value inferred from experiment, and a few metals that hardly superconduct, or don't, got transitions of up to 12 K."}, "caution": "Some of these results are doubtful; see the notes after them.", "values": {"electron_phonon_coupling_lambda": null, "superconducting_temperature_K": null}, "structure": {"cell": {"a": 4.866, "c": 23.522}, "sites": [["La", "3a", 0, 0, 0], ["Mg", "6c", 0, 0, 0.1451], ["Ni", "3b", 0, 0, 0.5], ["Ni", "6c", 0, 0, 0.3337], ["Ni", "18h", 0.1652, 0.8348, 0.248]], "relaxed_in": "r²SCAN", "starting_structure": "a measured one from the Crystallography Open Database"}, "ground_state": {"method": "r²SCAN", "program": "dft", "energy_above_hull_meV_per_atom": 8, "magnetic_order": "ferromagnetic"}, "notes_on_the_results": {"notes": ["No value is given. The ground state has moments, which a run in PBEsol didn't keep, and this calculation is of the crystal without them.", "The run's numbers follow all the same. They may be far off.", "The DFT code relaxed the crystal again in r²SCAN, where its volume is 0.6% smaller. Linear response gave its harmonic phonons and their coupling to the electrons, on a mesh that stands for a supercell 14 Å wide. The electrons' smearing of 0.4 eV, with which the phonons were calculated, can hide a weak charge-density wave. For the sums over the Fermi surface, the phonons and their coupling were interpolated onto a much denser mesh.", "Coupling: λ = 0.28, with 1.13 states per eV per atom at r²SCAN's Fermi level. The density of states is averaged over much less than 0.1 eV, and a mean over that range differs from it. The phonons that couple have a logarithmic mean of 17.2 meV and a root mean square of 20.0 meV, so λ⟨ω²⟩ = 112 meV². That product goes inversely as the mass of the atoms that move, so it weighs light atoms most, and compares the strength of scattering only between crystals of like masses. The highest phonon is 41.7 meV.", "Phonons under 17.8 meV give half of λ. By wavevector, the 47% of the zone that couples most strongly gives half. The three lowest of the 36 branches give 18%. By the atoms that move, La gives 0.04, Mg gives 0.02 and Ni gives 0.22.", "Transition: the isotropic Eliashberg equations give none down to 0.1 K with an assumed repulsion of μ* = 0.13, or even 0.10.", "The coupling makes the electrons 1 + λ = 1.28 times as heavy, and with that their heat capacity over the temperature is γ = 40.93 mJ/(mol K²) per formula unit. The bands alone give a plasma energy of E = 3.0 eV and a Fermi speed of v = 0.20 × 10⁶ m/s, in the mean over directions. With no isotropic transition, no gap, penetration depth or coherence length is given.", "With an eighth of the points on the mesh for the Fermi surface, λ comes out 2% lower. The full mesh's density of states is within 3% of the converged one. The phonons' own mesh wasn't refined. At q = (0, 0, 1.5) and q = (0.5, 0, 0.5) in the reciprocal axes of the cell that is given, where a distortion would double the primitive cell, the phonons are merely interpolated, so an instability there could be missed.", "The remaining notes are on the crystal's structure and ground state.", "DFT often gives a metal weak moments that the real one lacks, so this one's may not be real."]}, "run_times": {"this_property": ["r²SCAN single point, 2 runs (12 atoms): 6 s (64 k-points) and 20 s (500 k-points) on 4 vCPUs (AMD EPYC).", "r²SCAN relaxation (12 atoms, 256 k-points, 6 steps): 8 s on 16 vCPUs (AMD EPYC).", "r²SCAN DFPT electron–phonon coupling with its ground state, Boltzmann resistivity and Eliashberg equations (12 atoms, 128 k-points, 16-point q-mesh, 3,456-point fine k- and q-mesh): 20 min on 60 vCPUs (Intel Xeon).", "Together these used 20 vCPU-hours."]}}